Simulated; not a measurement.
{"film": "amorphous In–Sn–Zn oxide (In:Sn:Zn = 3:1:2)", "defect": "an oxygen vacancy", "series": "Oxygen vacancies in amorphous In–Sn–Zn oxide (In:Sn:Zn = 3:1:2), from site to site", "method": "Plane-wave PAW DFT in our DFT code, at the one k-point (¼, ¼, ¼) and at the film's own fixed lattice. r²SCAN found the structures, with the middle of a smooth cutoff at 330 eV in the searches and then at 540 eV. HSE06, DD-PBE0 and HISS are single points at those structures, at 510 eV. DD-PBE0 has 1/ε∞ = 0.251 of exact exchange, by the film's calculated ε∞, and HISS is a double range-separated hybrid. An even number of electrons was relaxed without spin, and then tested for a lower magnetic state in r²SCAN, but in the hybrids only at saddles with a narrow gap. \"HSE06, relaxed\" is no single point, but has each structure converged again in HSE06. At each charge DFT relaxed starting structures about the site, and for a full shell that stayed there a learned potential proposed more. The lowest form at the site was taken, which needn't be the lowest in the cell. Where hops were searched, it then settled, step by step, into any lower minimum that it reaches with its electrons kept, either over less than 0.2 eV or, if that minimum is no hop away, by a way no higher than its lowest hop. Values are for the settled form unless they say otherwise. A vacancy lies at that O site of the perfect film which is left over when all O are matched to those by the least movement, so it can move while trapped electrons stay on some of the same metals. An ionised one often settles at another site, and its main level then includes that move. Annealing, which wasn't done, would let an ionised one find lower sites and the glass close up further about it, and so raise its levels. Where no other start held two electrons, some moved metals or an O by 1 to 3 Å to make room for them, and how fast such a form arises is unknown. A formation energy has the Fermi level at the conduction edge, counts O from ½O₂ and H from ½H₂ at rest, and has Kumagai and Oba's correction for a charge's images. A level (q/q′) is the Fermi level at which those charges tie. Levels are counted from the same method's conduction edge in the perfect cell, with its atoms at rest, so a negative one is in the gap and a positive one in the band. That edge is at Γ, from a 2×2×2 mesh. Electrons that spread over more than a quarter of the atoms are the band's, and give no value. Atoms' shares and charges, lengths and harmonic wavenumbers are r²SCAN's. A free energy adds the ideal gas and three modes for each atom that comes or goes, and no other change in the film's vibrations or edges. To see whether the glass itself had relaxed, each full shell's form was undone, with any missing O put back in the best of up to 25 holes. A form one hop away wasn't, and may include such a gain. It's the end of one of the lowest few hops, and others may end lower. A metal counts as bonded to O and to H within 2.65 and 2.45 Å for In, 2.6 and 2.35 Å for Sn and 2.5 and 2.25 Å for Zn. A bond to O is broken or made if it passes that by 0.15 Å on both sides. Coordinates are in Å from the O, the vacant site, the H or the middle of two H.", "film's_making": "The film is modelled by 6 cubic and periodic cells of 145 atoms, with no surface and no hydrogen of their own. They're fully oxidised (In at +3, Sn at +4, Zn at +2), so no cation dopes them, and they have no carriers. A learned potential cooled each from a melt, at 30 K/ps from 1,900 to 700 K, at no pressure. Its cations began mixed at random, and cells so small can't show whether they would separate. r²SCAN relaxed the cells to zero pressure, though a cube keeps a shear stress, mostly of 1 to 2 GPa, and aged them: it put a vacancy (neutral, and +2) or a proton at each O, or a hydride beside each metal atom, relaxed, undid that and relaxed again, and kept forms that were over 0.04 eV lower with no O–O or metal–metal bond. A wider search can still find lower ones. A sputtered or ALD film isn't made so, and its structure may differ.", "known_errors": "A random sample of defects was repeated, across some tens of amorphous oxides of In or Sn with various other cations. At the same structures, 34 r²SCAN levels differed in VASP by 0.03 eV, and 70 formation energies by 0.05 (root mean squares; 2 and 4% of the gap). From each method's conduction edge, 136 levels lay on average 0.53 eV higher in r²SCAN than in the RPA with G₀W₀'s edge, and 0.38 higher in HSE06 (20 and 14% of G₀W₀'s gap). DD-PBE0's and HISS's differed from the RPA's by 2 and 4% of it (root mean squares), though their gaps are 19 and 23% wider. None of those was a one-electron level, or that of a hydroxyl's own search. The following tests are of the same methods in amorphous In–Ga–Zn oxides, and not in this film. At 34 sites r²SCAN's search was repeated with twice the effort and another seed. Of their 60 forms, 49 kept their energy within 0.05 eV. Seven came out lower, by up to 0.4 eV (about 30% of r²SCAN's gap), and four higher, by up to 0.75. Forms in five compositions were relaxed again in cells eight times as large, in r²SCAN at the lower cutoff and with no new search. Some bare vacancies then gave their electrons to the band, and fell by 0.4 to 1.5 eV (30% of r²SCAN's gap or more), so the small cell can hold forms that a film wouldn't. They were all three neutral ones whose filled level lay within 0.3 eV of the conduction edge, three of 13 from there to 0.7, and seven of nine at +1 within 0.6, but none of 13 deeper forms. With electrons kept at the defect, 39 levels moved by 0.05 eV (root mean square; 4% of that gap), and 81 formation energies by 0.06, but 20 others, in which more than five atoms move over 0.5 Å, by 0.18 (15%). Where the ionised vacancy barely stays at its site, how far it settles depends on the search. ", "lab_check": "Nothing that this method gives for defects in this film has been checked against measurements. Against six measured amorphous oxides with Sn or Mg, HSE06's gaps were on average 31% too narrow, and HISS's and DD-PBE0's 12 and 15% off (root mean squares). What follows is of the same method in oxides of In, Ga and Zn alone. We found no measured thermodynamic level or formation energy of this defect in an amorphous film, so those and their trends with composition are unchecked. In crystalline ZnO, each method makes the vacancy deep, with no stable +1 charge, as is observed. Its filled level's depth there was 32% (1.0 eV) less than its absorption peak's energy in HSE06, which misses our bar of 0.8 eV, and 9 to 11% less in DD-PBE0 and HISS. With no bar set, 53 neutral vacancies' filled levels in amorphous InGaZnO₄ were compared with the mean optical depths of states in two sorts of transistor, which were put down to vacancies only by comparison with DFT. On average HSE06's were 17 and 31% too shallow, DD-PBE0's 36 and 13% too deep, and HISS's within 15%. HSE06's gap of amorphous InGaZnO₄ is 21% under measured ones, and DD-PBE0's and HISS's are 8 to 9% over.", "cell": {"atoms": "In30 Sn10 Zn20 O85", "side_Å": 12.29, "film's_density_g/cm³": 6.55}, "site": "cell 5, site 93 (In2Zn2), an O that was chosen at random, apart from its cell's others, but its defect then led to a lower form of the cell, in which it needn't be a typical one", "that_O_in_the_perfect_film": {"its_metals_(and_how_many_O_each_has)": "Zn at 1.94 Å (5 O), Zn at 2.11 Å (5 O), In at 2.12 Å (6 O), In at 2.16 Å (5 O)", "Bader_charge_e": -1.27, "electron's_potential_energy_over_the_mean_at_O_eV": -0.05, "atoms_within_3.5_Å_xyz": "O 0.00 0.00 0.00; Zn -1.66 -0.91 -0.45; Zn -0.14 2.08 -0.31; In 1.74 0.01 -1.20; In 0.99 -0.92 1.69; O -2.51 1.07 -0.45; O 1.89 2.07 -0.57; O 0.48 2.01 2.00; O 2.78 -0.09 0.76; O 1.40 -2.20 -1.40; O -1.26 -2.75 0.43; O -0.63 -0.77 2.98; O 0.74 0.02 -3.20; O -1.76 -1.07 -2.71; O -0.81 2.57 -2.22"}, "cell's_gap_eV": {"r²SCAN": 1.07, "HSE06": 2.13, "DD-PBE0": 2.83, "HISS": 3.05, "HSE06, relaxed": 2.17}, "calculated_static_permittivity_in_the_correction": 14.7, "charges": [{"charge": "+2", "starting_structures": "27, of which 13 went to another place or bonding", "has_settled_at_another_O_site": {"its_metals_(and_how_many_O_each_has)": "Zn at 2.12 Å (4 O), Zn at 2.15 Å (5 O), In at 2.20 Å (6 O), In at 2.25 Å (6 O)", "Bader_charge_e": -1.29, "electron's_potential_energy_over_the_mean_at_O_eV": 0.25}, "from_the_chosen_site_Å": 2.77, "film's_change": {"furthest_move": "O by 2.06 Å", "move_over_0.5_Å": "2 O, 1 In and 2 Zn", "bonds_broken": "4 In–O and 2 Zn–O", "bonds_made": "2 In–O and 1 Zn–O"}, "atoms_within_3.5_Å_xyz": "O 1.92 -0.65 -0.29; Zn 0.89 -2.02 0.56; In -2.32 -0.96 0.26; O -2.20 1.28 0.42; O -0.92 -2.55 0.06; Zn 2.40 1.26 0.10; In 1.12 -0.21 -2.46; Zn -0.72 2.43 1.10; O 1.74 1.67 -1.81; O -2.43 -0.36 -1.77; O -1.08 1.84 -2.47; O 0.40 2.10 2.67; O 1.48 -1.72 2.59; Zn 0.31 2.96 -1.78", "formation_energy_eV": {"r²SCAN": 2.22, "HSE06": 2.21, "DD-PBE0": 2.84, "HISS": 3.15, "HSE06, relaxed": 2.26}, "of_which_the_images'_correction_in_r²SCAN_eV": 0.37, "a_lower_form_one_hop_away": {"hop": "the vacancy moves", "barrier_in_r²SCAN_eV": 1.1, "formation_energy_eV": {"r²SCAN": 1.73, "HSE06": 1.81, "DD-PBE0": 2.44, "HISS": 2.94, "HSE06, relaxed": 1.85}, "notes": ["This site's list of hops leaves it out, as its search keeps only one for each place and each highest saddle.", "As an exception, this one was undone too, in r²SCAN at the lower cutoff, which showed no gain of the film's own of over 0.05 eV."]}, "formation_energy_at_the_chosen_site,_before_it_settles_eV": {"r²SCAN": 2.8, "HSE06": 2.95, "DD-PBE0": 3.59, "HISS": 4.17, "HSE06, relaxed": 2.99}}, {"charge": "+1", "starting_structures": "4, of which 4 gave electrons to the conduction band", "no_form": "r²SCAN found none here, and the hybrids weren't tried."}, {"charge": "0", "starting_structures": "32, of which 21 gave electrons to the conduction band", "trapped_electrons": {"of_the_highest_filled_level": "In with 4 O has 15% (and gains 0.57 e), In with 4 O has 7% (and gains 0.28 e)", "closest_of_those_metals": "In–In at 2.97 Å, against 3.12 in the perfect film"}, "film's_change": {"furthest_move": "O by 0.84 Å", "move_over_0.5_Å": "3 O and 2 Zn", "bonds_broken": "3 In–O and 1 Zn–O", "bonds_made": "2 Zn–O"}, "atoms_within_3.5_Å_xyz": "Zn -1.75 -0.73 0.28; In 1.62 0.01 -1.03; In 1.01 -0.93 1.73; Zn -0.21 2.23 -0.48; O -1.99 1.15 -0.42; O -1.01 -0.57 2.25; O 0.45 2.00 1.93; O 1.82 2.10 -0.56; O 1.26 -2.14 -1.48; O 2.78 -0.03 0.85; O -1.29 -2.75 0.47", "trapped_electrons'_Kohn–Sham_level_eV": {"r²SCAN": 0.11, "HSE06": -0.19, "DD-PBE0": -0.8, "HISS": -0.43, "HSE06, relaxed": -0.41}, "formation_energy_eV": {"r²SCAN": 3.64, "HSE06": 3.51, "DD-PBE0": 3.56, "HISS": 4.21, "HSE06, relaxed": 3.47}}], "level_(+2/0)_from_the_conduction_edge_eV": {"r²SCAN": 0.71, "HSE06": 0.65, "DD-PBE0": 0.36, "HISS": 0.53, "HSE06, relaxed": 0.61}, "that_level_with_the_lower_forms_one_hop_away_eV": {"r²SCAN": 0.96, "HSE06": 0.85, "DD-PBE0": 0.56, "HISS": 0.64, "HSE06, relaxed": 0.81}, "stable_charge_at_the_conduction_edge,_before_any_hop": {"r²SCAN": "+2", "HSE06": "+2", "DD-PBE0": "+2", "HISS": "+2", "HSE06, relaxed": "+2"}, "those_methods_agree_on_it": true, "levels_with_every_charge_at_the_chosen_site_eV": {"(+2/0)": {"r²SCAN": 0.42, "HSE06": 0.28, "DD-PBE0": -0.01, "HISS": 0.02, "HSE06, relaxed": 0.24}}, "notes": ["Adding this defect and undoing it lowered the cell by 1.41 eV in r²SCAN, so the search began again from the lower cell, in which the chosen O may have moved, and all values are counted from that.", "At charge 0, in r²SCAN and HSE06, the highest filled level lies over the conduction edge or within 0.3 eV of it, so in a larger cell the band may take its electrons.", "At charge 0, r²SCAN's search found a way under 0.2 eV high on which it gives electrons to the conduction band."], "note_on_the_runs": "A run of rough relaxations has up to four, with the time of all and the steps of the longest.", "run_times": ["rough r²SCAN relaxations of a search, in our DFT code, 116 runs (144 to 145 atoms): 38 to 2,440 s each on 4 vCPUs (AMD EPYC, Intel Xeon).", "relaxations with a learned potential, and not DFT, 5 runs (144 atoms): 5 to 8 s each on one shared H100.", "r²SCAN relaxation and single point, in our DFT code, 8 runs (144 to 145 atoms): 140 to 470 s each on 8 vCPUs (AMD EPYC, Intel Xeon).", "single points in HSE06, DD-PBE0, HISS, with the search for lower states, in our DFT code, 5 runs (144 to 145 atoms): 35 to 72 s each on one H100.", "HSE06 relaxation and single point, in our DFT code, 5 runs (144 to 145 atoms): 19 to 23 s each on one H100.", "the molecule O₂ in each method, in our DFT code (2 atoms): 559 s on 8 vCPUs (Intel Xeon).", "r²SCAN force constants by finite differences, in our DFT code (145 atoms): 219 s on 8 vCPUs (AMD EPYC).", "r²SCAN saddle search and single point, in our DFT code (144 atoms): 627 s on 8 vCPUs (Intel Xeon).", "single points in r²SCAN, HSE06, DD-PBE0, HISS, with the search for lower states, in our DFT code (145 atoms): 96 s on one H100.", "single points in HSE06, with the search for lower states, in our DFT code (145 atoms): 36 s on one H100."]}